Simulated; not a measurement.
{"material": "amorphous SiO₂/largely crystalline HfO₂ with an oxide layer of 75% Ac and 25% Mg", "family": "dipole layers between amorphous silica and largely crystalline hafnia", "design": {"dopant": "Mg", "codopant": "Ac", "share": 75}, "added_cations_1e14_per_cm2": {"Ac": 5.44, "Mg": 1.81}, "method": "Learned potentials made this structure. NEP89 quenched the two films, and PET-MAD relaxed them, and then, with every mass set to 25 u, melted the middle of the stack at 5000 K, held it at 3200 K for 4.5 ps, cooled it to 1400 K in 9 ps and then to 100 K, and relaxed it. r²SCAN at 500 eV (PAW, Γ point, dipole correction) then relaxed it for up to 12 steps, towards 0.12 eV/Å. Atoms tagged 0 stayed where the potentials put them, and those tagged 2 moved as one body. The undoped stacks' and crystalline oxides' values were calculated beforehand in the DFT code, with the same PAW files. A threshold shift is the vacuum step of a blank, which is the same stack with a layer of HfO₂, less this stack's.", "check_against_measurements": "This method missed its check: for six elements, differences between mean shifts were 0.32 V off, where 0.25 was allowed and predicting no change gives 0.44. That supports a large change's direction, and not its size. The other quantities are unchecked. No measured shift was compared for Ac.", "limits": "There is no silicon channel, gate metal or fixed charge, and the layer was put at the interface by hand. The potentials have no explicit long-range electrostatics. PET-MAD's energies favour large dipoles more than r²SCAN's do, so it probably exaggerates differences between layers. The slab's free faces can set its gap. The melt's height is fixed by an assumed volume for each oxide, which the added thickness mostly repeats.", "note": "This is one small glass. Its step scatters from glass to glass by 0.6 to 1.2 V, depending on the layer, so only the mean of many is a prediction. A state's shares are as the DFT code divides it among the atoms, and another division would give other shares.", "zero_of_the_shifts": "The blank only adds HfO₂ to HfO₂, which should shift nothing, yet its vacuum step lies 0.26 ± 0.05 V from that of the stack with no layer, for an unknown cause. So the zero of these shifts is unsure by about that much, and those from the blank were mostly more negative than the measured ones.", "threshold_shift_of_all_cells_V": {"mean": -0.437, "standard_error": 0.076, "cells": 127, "mean_from_the_stack_with_no_layer": -0.168}, "r2SCAN": {"vacuum_step_hafnia_less_silica_eV": -1.076, "slab_gap_eV": 4.314, "highest_filled_state_shares": {"O": 0.95, "Si": 0.03, "Hf": 0.01, "Ac": 0.01, "Mg": 0.0}, "lowest_empty_state_shares": {"O": 0.41, "Si": 0.0, "Hf": 0.59, "Ac": 0.0, "Mg": 0.0}, "threshold_shift_V": -0.847, "largest_force_left_eV_per_angstrom": 0.195, "dopants": {"Ac": {"effective_coordination_number": 6.06, "oxygen_bond_angstrom": 2.561, "share_of_its_oxygens_on_Si": 0.53, "share_of_its_oxygens_on_Hf": 0.53}, "Mg": {"effective_coordination_number": 3.78, "oxygen_bond_angstrom": 1.956, "share_of_its_oxygens_on_Si": 0.43, "share_of_its_oxygens_on_Hf": 0.71}}, "Si_O_Si_bridges": 40, "oxygens_on_one_Si": 16, "O_O_bonds": 0}, "structure_from_the_learned_potentials": {"cell_angstrom": [10.5, 10.5, 29.0], "elements": "O O O O O Si O Si O O O O Si O Si O Si O Si O O O O Si O Si Si Si O Si O O O Si O Si Si O Si Si O O Si O O Si O Si O O O O O O O Si Si O O O O Si O O O O O O Si O O Si O O O O Hf O Hf Hf Hf Hf O O O O O O O Hf O O O O O O Hf O Hf Hf O O O O O O Hf O O O O Hf O Hf O O O Hf O Hf O O O O Hf O O O O O Hf Hf Hf O O Hf Hf O O Hf O Hf Hf Hf Ac O O O O Mg O Mg O O Ac Ac Ac O Ac O Ac O O", "tags": "1110100010101001100111111110100100011111110100100011001110100000010000101121112222212122212111212212111121221121212122222211221222121111121121121111111111111111111", "positions_angstrom": [[4.847, 1.24, 10.466], [2.529, 7.665, 9.811], [9.129, 7.43, 14.696], [7.817, 4.798, 7.898], [0.016, 3.614, 12.418], [1.522, 1.25, 6.148], [5.402, 3.393, 7.642], [4.64, 0.647, 6.279], [2.894, 6.987, 15.643], [2.52, 8.545, 5.328], [4.131, 4.589, 9.684], [1.077, 5.396, 6.628], [4.706, 0.083, 9.332], [9.558, 6.74, 7.86], [8.636, 4.002, 6.742], [9.636, 0.723, 8.839], [2.958, 7.23, 11.33], [3.071, 0.876, 6.034], [10.462, 2.067, 8.501], [4.555, 7.339, 11.588], [0.464, 5.517, 14.126], [7.317, 6.916, 9.248], [6.459, 6.56, 13.438], [10.103, 4.162, 13.948], [7.892, 1.387, 10.556], [10.105, 0.375, 12.684], [5.772, 7.762, 12.577], [1.106, 8.886, 6.045], [10.25, 3.149, 15.228], [4.436, 5.568, 5.646], [0.708, 10.421, 5.585], [0.19, 2.762, 9.949], [4.964, 9.688, 5.645], [10.241, 6.297, 6.44], [1.336, 2.779, 5.542], [4.765, 1.827, 12.009], [4.028, 6.822, 16.736], [6.242, 1.832, 12.649], [3.466, 4.272, 11.111], [8.768, 0.167, 10.057], [2.704, 5.616, 11.577], [9.1, 5.277, 10.251], [2.011, 4.146, 6.174], [2.024, 8.007, 12.402], [1.316, 8.785, 7.672], [4.153, 4.334, 8.126], [2.374, 3.102, 11.124], [5.995, 3.208, 6.117], [0.04, 7.7, 5.662], [4.352, 5.691, 7.267], [8.132, 9.334, 9.44], [9.601, 9.99, 11.37], [7.597, 3.036, 6.012], [9.241, 5.176, 5.773], [3.126, 10.14, 9.318], [0.878, 2.666, 11.412], [6.953, 8.35, 9.894], [9.753, 3.099, 7.483], [7.008, 8.227, 11.561], [5.626, 4.54, 5.252], [3.855, 8.33, 7.567], [4.02, 8.399, 5.937], [4.667, 7.1, 5.201], [5.421, 1.825, 5.513], [1.115, 1.322, 7.693], [5.59, 9.225, 9.607], [2.792, 3.655, 7.528], [5.012, 0.698, 7.863], [2.661, 8.774, 8.589], [3.067, 4.83, 5.132], [4.655, 3.525, 11.929], [8.626, 5.834, 8.828], [5.385, 0.014, 16.161], [1.608, 9.74, 16.381], [2.266, 2.079, 23.866], [7.882, 4.978, 16.372], [3.985, 7.541, 19.708], [4.819, 3.069, 18.213], [7.516, 8.477, 23.439], [2.264, 5.891, 22.344], [0.515, 8.478, 23.442], [0.516, 3.227, 23.441], [7.516, 7.004, 22.051], [7.216, 7.39, 18.204], [0.515, 9.729, 21.857], [2.198, 0.905, 20.222], [0.516, 1.756, 22.052], [5.766, 7.332, 23.865], [0.516, 4.478, 21.859], [7.617, 1.311, 19.388], [9.263, 9.771, 23.812], [2.96, 1.737, 15.633], [5.848, 6.401, 20.261], [0.028, 4.032, 19.053], [9.264, 2.079, 23.865], [4.234, 8.266, 17.523], [4.016, 8.477, 23.442], [7.514, 1.754, 22.051], [8.211, 2.893, 16.039], [5.765, 5.89, 22.343], [9.187, 7.107, 20.222], [0.092, 9.344, 18.678], [2.433, 8.755, 19.56], [8.931, 1.324, 13.182], [2.265, 7.33, 23.868], [7.158, 8.534, 15.878], [5.764, 0.641, 22.341], [9.265, 7.33, 23.867], [5.528, 8.882, 19.625], [2.463, 3.386, 19.745], [4.013, 4.477, 21.86], [0.553, 7.702, 19.702], [7.515, 9.728, 21.855], [0.595, 2.349, 19.84], [4.013, 9.727, 21.858], [2.199, 6.312, 20.24], [2.263, 9.772, 23.816], [2.264, 0.642, 22.342], [0.516, 7.005, 22.052], [9.265, 0.642, 22.34], [5.765, 2.081, 23.866], [5.764, 4.522, 23.818], [7.794, 2.749, 18.054], [0.751, 6.684, 17.975], [7.515, 3.226, 23.442], [4.015, 1.755, 22.052], [3.812, 0.711, 18.199], [4.015, 7.003, 22.055], [7.513, 4.478, 21.858], [2.262, 4.522, 23.818], [6.093, 9.108, 17.494], [9.265, 5.891, 22.342], [7.306, 7.94, 20.093], [6.316, 2.518, 15.562], [7.607, 10.066, 18.513], [4.626, 1.826, 16.575], [3.939, 1.998, 19.75], [9.265, 4.52, 23.815], [5.472, 6.256, 16.25], [1.748, 4.96, 18.635], [5.766, 9.772, 23.815], [1.936, 10.279, 18.26], [7.361, 6.576, 15.222], [4.015, 3.226, 23.443], [6.927, 0.204, 14.17], [3.77, 1.0, 12.922], [8.59, 0.917, 15.965], [9.376, 1.224, 20.238], [1.904, 4.372, 16.778], [1.288, 5.952, 15.857], [5.262, 8.958, 13.52], [1.331, 2.581, 16.318], [0.871, 1.534, 18.001], [0.897, 1.209, 12.112], [2.868, 9.796, 14.258], [6.418, 4.951, 18.302], [10.132, 7.432, 12.589], [0.105, 9.742, 13.748], [9.689, 9.347, 16.391], [3.782, 6.004, 18.202], [7.761, 3.418, 11.598], [5.809, 1.283, 20.235], [8.489, 4.356, 13.813]]}, "structure_after_r2SCAN": {"cell_angstrom": [10.5, 10.5, 29.0], "elements": "O O O O O Si O Si O O O O Si O Si O Si O Si O O O O Si O Si Si Si O Si O O O Si O Si Si O Si Si O O Si O O Si O Si O O O O O O O Si Si O O O O Si O O O O O O Si O O Si O O O O Hf O Hf Hf Hf Hf O O O O O O O Hf O O O O O O Hf O Hf Hf O O O O O O Hf O O O O Hf O Hf O O O Hf O Hf O O O O Hf O O O O O Hf Hf Hf O O Hf Hf O O Hf O Hf Hf Hf Ac O O O O Mg O Mg O O Ac Ac Ac O Ac O Ac O O", "tags": "1110100010101001100111111110100100011111110100100011001110100000010000101121112222212122212111212212111121221121212122222211221222121111121121121111111111111111111", "positions_angstrom": [[4.8, 1.308, 10.431], [2.529, 7.606, 9.724], [9.245, 7.363, 14.464], [7.817, 4.798, 7.898], [0.32, 3.554, 12.34], [1.522, 1.25, 6.148], [5.402, 3.393, 7.642], [4.64, 0.647, 6.279], [3.03, 7.085, 15.298], [2.52, 8.545, 5.328], [4.238, 4.581, 9.687], [1.077, 5.396, 6.628], [4.719, 0.107, 9.341], [9.558, 6.74, 7.86], [8.636, 4.002, 6.742], [9.509, 0.768, 8.651], [3.004, 7.143, 11.219], [3.071, 0.876, 6.034], [10.462, 2.067, 8.501], [4.62, 7.127, 11.395], [0.584, 5.535, 13.909], [7.262, 6.828, 9.23], [6.584, 6.418, 13.181], [10.252, 4.171, 13.771], [7.695, 1.0, 10.475], [10.259, 0.273, 12.398], [5.81, 7.611, 12.41], [1.106, 8.886, 6.045], [10.331, 3.151, 15.029], [4.436, 5.568, 5.646], [0.708, 10.421, 5.585], [-0.01, 2.635, 10.01], [4.964, 9.688, 5.645], [10.241, 6.297, 6.44], [1.336, 2.779, 5.542], [4.881, 1.945, 11.958], [4.168, 6.852, 16.379], [6.386, 2.235, 12.41], [3.362, 4.23, 10.993], [8.76, 0.019, 9.857], [2.566, 5.565, 11.412], [9.258, 5.4, 10.223], [2.011, 4.146, 6.174], [2.137, 7.977, 12.285], [1.316, 8.785, 7.672], [4.153, 4.334, 8.126], [2.324, 3.071, 10.574], [5.995, 3.208, 6.117], [0.04, 7.7, 5.662], [4.352, 5.691, 7.267], [8.203, 9.151, 9.225], [9.808, 9.919, 11.047], [7.597, 3.036, 6.012], [9.241, 5.176, 5.773], [3.14, 10.124, 9.335], [1.008, 2.559, 11.294], [6.958, 8.318, 9.797], [9.753, 3.099, 7.483], [7.032, 8.25, 11.458], [5.626, 4.54, 5.252], [3.855, 8.33, 7.567], [4.02, 8.399, 5.937], [4.667, 7.1, 5.201], [5.421, 1.825, 5.513], [1.115, 1.322, 7.693], [5.619, 9.251, 9.566], [2.792, 3.655, 7.528], [5.012, 0.698, 7.863], [2.661, 8.774, 8.589], [3.067, 4.83, 5.132], [4.262, 3.475, 12.068], [8.626, 5.834, 8.828], [5.473, 0.14, 15.825], [1.676, 9.815, 16.104], [2.392, 2.475, 23.498], [8.008, 4.976, 16.105], [4.128, 7.722, 19.275], [4.862, 3.228, 17.786], [7.642, 8.872, 23.071], [2.39, 6.286, 21.976], [0.641, 8.874, 23.074], [0.642, 3.622, 23.073], [7.642, 7.399, 21.683], [7.386, 7.467, 17.793], [0.641, 10.124, 21.489], [2.296, 1.139, 19.864], [0.642, 2.151, 21.684], [5.893, 7.727, 23.497], [0.642, 4.874, 21.491], [7.736, 1.334, 19.041], [9.389, 10.166, 23.444], [3.005, 1.887, 15.265], [5.967, 6.648, 19.882], [0.128, 4.258, 18.728], [9.39, 2.475, 23.497], [4.428, 8.314, 17.126], [4.142, 8.872, 23.074], [7.64, 2.15, 21.683], [8.249, 2.884, 15.677], [5.891, 6.286, 21.975], [9.326, 7.29, 19.878], [0.162, 9.541, 18.38], [2.573, 8.949, 19.168], [9.121, 1.317, 12.778], [2.391, 7.726, 23.5], [7.211, 8.579, 15.469], [5.89, 1.037, 21.973], [9.391, 7.725, 23.499], [5.643, 9.081, 19.199], [2.581, 3.588, 19.393], [4.139, 4.872, 21.492], [0.683, 7.901, 19.328], [7.641, 10.123, 21.487], [0.697, 2.563, 19.453], [4.139, 10.122, 21.49], [2.328, 6.545, 19.877], [2.389, 10.167, 23.448], [2.391, 1.037, 21.974], [0.642, 7.4, 21.684], [9.391, 1.038, 21.972], [5.891, 2.476, 23.498], [5.891, 4.918, 23.45], [7.852, 2.721, 17.699], [0.854, 6.887, 17.61], [7.641, 3.622, 23.074], [4.142, 2.15, 21.684], [3.867, 0.868, 17.806], [4.141, 7.399, 21.687], [7.639, 4.873, 21.49], [2.388, 4.917, 23.45], [6.214, 9.241, 17.05], [9.392, 6.286, 21.974], [7.46, 8.162, 19.605], [6.359, 2.645, 15.186], [7.776, 10.051, 18.217], [4.686, 1.975, 16.149], [4.043, 2.167, 19.318], [9.391, 4.916, 23.447], [5.586, 6.224, 15.932], [1.862, 5.151, 18.309], [5.892, 10.168, 23.447], [1.983, 10.468, 17.921], [7.478, 6.551, 14.957], [4.141, 3.622, 23.075], [6.871, 0.212, 13.699], [4.342, 0.862, 12.988], [8.511, 0.897, 15.55], [9.486, 1.46, 19.882], [1.999, 4.548, 16.468], [1.36, 6.143, 15.584], [5.236, 8.745, 13.373], [1.46, 2.75, 16.024], [0.932, 1.725, 17.652], [1.145, 1.085, 11.945], [2.949, 9.694, 14.043], [6.56, 5.016, 18.025], [10.205, 7.294, 12.304], [0.143, 9.655, 13.498], [9.727, 9.358, 16.037], [3.88, 6.109, 17.86], [8.141, 3.255, 11.306], [5.927, 1.533, 19.852], [8.657, 4.336, 13.532]]}, "run_times": ["melt and quench of 2 cells with the learned potential PET-MAD, 64 runs (163 atoms): 2,132 to 4,833 s each on 4 vCPUs (AMD EPYC, Intel Xeon).", "r²SCAN relaxation, 127 runs (163 atoms): 269 to 2,180 s each on 16 vCPUs (AMD EPYC, Intel Xeon).", "HSE06 single point, 4 runs (163 atoms): 701 to 1,604 s each on 16 vCPUs (AMD EPYC, Intel Xeon)."]}